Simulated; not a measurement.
{"formula": "HfIrPt2", "space_group": "P4/mmm", "property": "Bader charges", "method": {"name": "r²SCAN, with Bader's analysis of the density", "program": "our DFT code", "known_error": "In our tests on over 100 crystals, our DFT code's and VASP's mean charges of an element differed by 0.01 e in the median, and by about 0.3 e at most, in perchlorates, where our DFT code's match a calculation with all the electrons."}, "notes": ["A Bader charge is not an oxidation state: in a salt it's usually smaller, and in an alloy it also counts how the atoms share the space.", "Our own script averages the atoms' charges, and gives any maximum of the density on a bond between two like atoms of a non-metal or metalloid to those atoms.", "Electrons between the atoms, as in an electride, count as an atom's unless the density has a maximum there.", "The values leave out spin–orbit coupling."], "values": {"mean_charges_e": {"Hf": 1.96, "Ir": -0.62, "Pt": -0.67}, "mean_basin_volumes_Å3": {"Hf": 11.2, "Ir": 17.4, "Pt": 17.3}}, "structure": {"cell": {"a": 3.951, "c": 4.04}, "sites": [["Hf", "1a", 0, 0, 0], ["Ir", "1c", 0.5, 0.5, 0], ["Pt", "2e", 0, 0.5, 0.5]], "relaxed_in": "r²SCAN", "starting_structure": "a calculated one from the Alexandria database"}, "ground_state": {"method": "r²SCAN", "program": "our DFT code", "energy_above_hull_meV_per_atom": 26, "magnetic_order": "none"}, "run_times": {"this_property": ["Our DFT code, r²SCAN single point with Bader charges (4 atoms, 3,168 k-points): 25 s on 4 vCPUs (AMD EPYC)."]}}